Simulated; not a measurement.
{"formula": "NaBePO4", "space_group": "P2_1/c", "property": "relaxed structure and ground state", "method": {"name": "PBE0", "program": "dft", "in_general": "The crystal is relaxed with density functional theory in a plane-wave PAW code, using PBE0, a hybrid functional with a quarter of exact exchange, with spin. DFT starts from a learned potential's guess (PET-MAD or PET-OMat) where that lies near the starting structure, and from the starting structure too where the guess goes far. A few collinear magnetic orders are tried wherever a moment survives, and the relaxation keeps the starting symmetry unless such an order lowers it. All this is at 0 K, for perfectly ordered crystals, without zero-point energy, spin–orbit coupling, a Hubbard U or long-range dispersion forces. Here r²SCAN relaxes each crystal first and searches its magnetic orders. PBE0 then relaxes it again on a coarser k-mesh, and its energy is corrected to the usual mesh by the change that r²SCAN shows between the two. In HSE06, where we tested it, that leaves an error of about 2 meV per atom in an insulator, and up to 20 in a metal. Where both functionals give a crystal no moments and a gap of over 0.15 eV, and r²SCAN shows that the coarser mesh displaces its structure, that is corrected in the same way."}, "structure": {"cell": {"a": 8.146, "b": 7.825, "c": 16.37, "beta": 119.77}, "sites": [["Na", "4e", 0.003, 0, 0.2495], ["Na", "4e", 0.2976, 0.0333, 0.0689], ["Na", "4e", 0.3571, 0.0293, 0.5877], ["Be", "4e", 0.0173, 0.168, 0.4192], ["Be", "4e", 0.3201, 0.1676, 0.2408], ["Be", "4e", 0.3415, 0.6677, 0.4094], ["P", "4e", 0.025, 0.7098, 0.9189], ["P", "4e", 0.318, 0.7144, 0.7377], ["P", "4e", 0.3401, 0.211, 0.9087], ["O", "4e", 0.0697, 0.2473, 0.5218], ["O", "4e", 0.0998, 0.5262, 0.9354], ["O", "4e", 0.1194, 0.2331, 0.6857], ["O", "4e", 0.1285, 0.2253, 0.8766], ["O", "4e", 0.1923, 0.6681, 0.448], ["O", "4e", 0.2087, 0.6658, 0.1534], ["O", "4e", 0.2504, 0.7345, 0.8096], ["O", "4e", 0.2783, 0.5295, 0.7018], ["O", "4e", 0.3822, 0.0285, 0.8908], ["O", "4e", 0.3928, 0.1656, 0.3526], ["O", "4e", 0.4556, 0.2472, 0.5144], ["O", "4e", 0.4694, 0.2483, 0.2133]], "relaxed_in": "PBE0", "starting_structure": "a measured one from the Crystallography Open Database", "before_relaxation": {"space_group": "P2_1/c", "cell": {"a": 8.178, "b": 7.818, "c": 16.312, "beta": 120.09}, "sites": [["Na", "4e", 0.0022, 0.0046, 0.2499], ["Na", "4e", 0.2945, 0.0305, 0.0682], ["Na", "4e", 0.3573, 0.0288, 0.5881], ["Be", "4e", 0.0199, 0.1693, 0.419], ["Be", "4e", 0.3191, 0.1699, 0.2411], ["Be", "4e", 0.3419, 0.671, 0.409], ["P", "4e", 0.0256, 0.7098, 0.9187], ["P", "4e", 0.3178, 0.7142, 0.7372], ["P", "4e", 0.3395, 0.2113, 0.9084], ["O", "4e", 0.0699, 0.248, 0.5223], ["O", "4e", 0.1021, 0.5276, 0.9358], ["O", "4e", 0.1193, 0.2314, 0.6855], ["O", "4e", 0.1279, 0.223, 0.8762], ["O", "4e", 0.1922, 0.6674, 0.4473], ["O", "4e", 0.2092, 0.6652, 0.1542], ["O", "4e", 0.2505, 0.7322, 0.8094], ["O", "4e", 0.2775, 0.5298, 0.7006], ["O", "4e", 0.3836, 0.0299, 0.8904], ["O", "4e", 0.3921, 0.1645, 0.353], ["O", "4e", 0.4534, 0.2466, 0.5134], ["O", "4e", 0.4707, 0.2499, 0.2137]]}}, "values": {"volume_Å3_per_atom": 10.78, "density_g_per_cm3": 2.79, "formation_energy_eV_per_atom": -2.581, "band_gap_eV": 8.35, "least_direct_gap_eV": 8.35, "magnetic_order": "none"}, "measured": ["The calculation began from the structure of COD 9009570 (Tschermaks Mineralogische und Petrographische Mitteilungen 20 1 1973)."], "notes_on_the_results": {"notes": ["Relaxed NaBePO₄: space group P2_1/c, 84 atoms in the primitive cell, 10.78 Å³ per atom, 2.79 g/cm³", "Neighbours: Na1 has 12 O at 2.51 to 3.15 Å and 3 Be (1 at 2.96 and 2 at 3.02 Å) [distorted NaO₁₂ icosahedron]. Na2 has 6 O at 2.31 to 2.66 Å [1 more O at 3.12 Å]. Na3 has 6 O at 2.34 to 2.65 Å [NaO₆ octahedron, uneven bonds, angles 63 to 117°; 2 more O at 3.21 to 3.25 Å]. Be1, Be2 and Be3 have 4 O at 1.61 to 1.64 Å [BeO₄ tetrahedron, angles 106 to 114°]. P1, P2 and P3 have 4 O at 1.53 to 1.54 Å. O1, O2, O8 and O9 have 1 P at 1.53 to 1.54 Å, 1 Be at 1.63 to 1.64 Å and 2 Na (1 at 2.31 to 2.40 and 1 at 2.65 to 2.83 Å). O3, O4, O7, O11 and O12 have 1 P at 1.53 to 1.54 Å, 1 Be at 1.61 to 1.64 Å and 2 Na at 2.44 to 2.81 Å. O5, O6 and O10 have 1 P at 1.53 Å, 1 Be at 1.62 Å and 2 Na (1 at 2.34 to 2.50 and 1 at 3.05 to 3.15 Å). The shortest Na–Be distance is 2.92 Å, Na–P 3.12 Å, Na–Na 3.45 Å and Be–Be 3.84 Å.", "Formation energy: −2.581 eV per atom, from bcc Na (space group Im-3m), hcp Be (space group P6_3/mmc), black P (space group Cmce; measured enthalpies usually start from red P or else from white P, which lies higher) and O₂ molecules.", "Magnetism: no moments.", "r²SCAN had relaxed the crystal to 10.66 Å³ per atom.", "Band gap (PBE0): 8.35 eV, direct, at Γ. On this structure r²SCAN's gap is 6.45 eV, and direct."]}, "run_times": {"this_calculation": ["The learned potential PET-MAD, first guess at the structure, which DFT may not use (84 atoms): 14 s on 4 vCPUs (Intel Xeon).", "r²SCAN single point, 3 runs (84 atoms): from 19 s (12 k-points, spin-polarised) to 26 s (48 k-points) on 16 vCPUs (AMD EPYC), summing to 70 s.", "r²SCAN single point (84 atoms, 4 k-points): 38 s on 4 vCPUs (AMD EPYC).", "r²SCAN relaxation (84 atoms, 12 k-points, 5 steps): 13 s on 16 vCPUs (AMD EPYC).", "PBE0 relaxation (84 atoms, 4 k-points, 5 steps): 90 s on 16 vCPUs (AMD EPYC).", "r²SCAN single point with band energies, 2 runs (84 atoms, 12 k-points): 12 s (bands at 5 k-points) and 51 s (bands at 43 k-points) on 16 vCPUs (AMD EPYC).", "PBE0 single point (84 atoms, 8 k-points): 28 s on 32 vCPUs (AMD EPYC).", "Together these used 81 vCPU-minutes."]}}